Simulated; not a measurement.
{"formula": "Ba4SbAsI2", "space_group": "P2/m", "property": "band gap", "method": {"name": "HSE06, without phonons or spin–orbit coupling, but for the values that name the coupling", "program": "dft", "known_error": "In our tests on 150 semiconductors to which it gave 1 to 4 eV, HSE06 missed the measured gap by 0.3 eV on average, and was up to about 1 eV too narrow in ionic ones."}, "notes": ["The change that spin–orbit coupling makes to the gap is from HSE06 made self-consistent with it.", "In our tests on 16 gaps under 4 eV, HSE06 with the coupling was 0.2 eV narrower than measured on average, and it can be 1 eV narrower in an ionic crystal."], "values": {"band_gap_eV": 1.49, "gap_type": "direct", "valence_top_at": "Γ", "conduction_bottom_at": "Γ", "least_direct_gap_eV": 1.49, "band_gap_with_spin_orbit_eV": 1.39, "least_direct_gap_with_spin_orbit_eV": 1.39}, "structure": {"cell": {"a": 8.549, "b": 4.927, "c": 8.697, "beta": 109.12}, "sites": [["Ba", "2m", 0.2721, 0, 0.7904], ["Ba", "2n", 0.2478, 0.5, 0.2139], ["Sb", "1a", 0, 0, 0], ["As", "1e", 0.5, 0.5, 0], ["I", "1f", 0, 0.5, 0.5], ["I", "1g", 0.5, 0, 0.5]], "relaxed_in": "r²SCAN+rVV10", "starting_structure": "a calculated one from the Alexandria database"}, "ground_state": {"method": "r²SCAN+rVV10", "program": "dft", "energy_above_hull_meV_per_atom": 8, "band_gap_eV": 1.14, "band_gap_with_spin_orbit_eV": 1.05, "magnetic_order": "none"}, "run_times": {"this_property": ["HSE06 single point with band energies (8 atoms, 48 k-points, bands at 5 k-points): 27 s on 16 vCPUs (Intel Xeon).", "HSE06 single point (8 atoms, 12 k-points): 15 s on 16 vCPUs (Intel Xeon).", "HSE06+SOC single point (8 atoms, 12 k-points): 47 s on 16 vCPUs (Intel Xeon).", "Together these used 24 vCPU-minutes."]}}